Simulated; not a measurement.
{"formula": "LaAsO4", "space_group": "I4_1/amd", "property": "elastic stiffness", "method": {"name": "r²SCAN, from the stresses under strains of about 1% with the atoms relaxed, at 0 K", "program": "dft", "known_error": "In our tests of r²SCAN on semiconductors and insulators without moments, the bulk modulus was typically 6% from the measured one (167 crystals), and the shear modulus 4%, mostly too high (57)."}, "notes": ["The constants are the independent ones, in Voigt's notation, with x along a and y in the plane of a and b.", "The first three moduli are a polycrystal's, as Hill's means of Reuss's and Voigt's bounds, and they give the sound speeds and the Debye temperature. The hydrostatic bulk modulus is a single crystal's, in the limit of zero pressure. The minimum conductivity is Cahill's estimate of what vibrations alone would carry in the same solid fully disordered, at high temperature, and isn't the crystal's.", "An elastically stable crystal can still have unstable vibrations.", "The remaining notes are on the crystal's structure and ground state.", "The gap in r²SCAN is typically 20 to 30% too narrow, by our tests."], "caution": "Some of these results are doubtful; see the notes after them.", "values": {"bulk_modulus_GPa": 117, "shear_modulus_GPa": 37.0, "young_modulus_GPa": 100, "poisson_ratio": 0.36, "elastically_stable": true, "elastic_constants_GPa": {"C11": 201, "C12": 35.8, "C13": 85.5, "C33": 271, "C44": 42.0, "C66": 7.7}, "density_g_per_cm3": 5.13, "hydrostatic_bulk_modulus_GPa": 114, "bulk_modulus_bounds_GPa": [114, 121], "shear_modulus_bounds_GPa": [24.5, 49.4], "universal_anisotropy_index": 5.1, "bulk_over_shear_modulus": 3.17, "young_moduli_along_x_y_z_GPa": [174, 174, 209], "linear_compressibilities_along_x_y_z_per_TPa": [3.74, 3.74, 1.33], "longitudinal_sound_speed_km_per_s": 5.7, "transverse_sound_speed_km_per_s": 2.69, "mean_sound_speed_km_per_s": 3.02, "debye_temperature_K": 365, "minimum_lattice_thermal_conductivity_W_per_m_K": 1.0}, "structure": {"origin_choice": 2, "cell": {"a": 7.401, "c": 6.568}, "sites": [["La", "4a", 0, 0.75, 0.125], ["As", "4b", 0, 0.25, 0.375], ["O", "16h", 0, 0.0731, 0.2118]], "relaxed_in": "r²SCAN", "starting_structure": "a calculated one from the Alexandria database"}, "ground_state": {"method": "r²SCAN", "program": "dft", "energy_above_hull_meV_per_atom": 15, "magnetic_order": "none"}, "notes_on_the_results": {"notes": ["The crystal is so anisotropic that its polycrystal's shear modulus, and what follows from that, is only a rough guide.", "The remaining notes are on the crystal's structure and ground state.", "The crystal lies 15 meV per atom above another structure of this formula, one from the Materials Project in space group P2_1/c."]}, "run_times": {"this_property": ["r²SCAN relaxation in a fixed cell for the elastic constants, 4 runs (12 atoms, 5×5×5 k-mesh): from 6 s (3 steps) to 10 s (6 steps) on 16 vCPUs (AMD EPYC), summing to 35 s."]}}